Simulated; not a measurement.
{"material": "amorphous Zr₅₄Hf₂₇Al₁₉ oxide", "nominal_atomic_percent": {"Al": 6.54, "Hf": 9.29, "O": 65.58, "Zr": 18.59}, "how_its_cells_were_made": "The learned potential PET-MAD-S 1.6 cooled 6 melts of about 98 atoms (starting temperature 4000 to 4500 K) at 89 to 300 K/ps, with its pressure corrected to DFT's, to 45% of their starting temperature, and then to 300 K in a few ps. VASP, in r²SCAN+rVV10 without spin, then relaxed each glass's atoms and volume at 0 K. Springs kept the hot anions from pairing. So fast a quench leaves more disorder than a real glass has, and the composition may really crystallise or unmix.", "cell": "Number 2 of 6. One cell's values scatter about the glass's.", "atoms_in_the_cell": {"Al": 6, "Hf": 9, "O": 63, "Zr": 18}, "structure": {"method": "A learned potential's quench, last relaxed in r²SCAN+rVV10 by our DFT code.", "cubic_cell_side_angstrom": 10.668, "positions_angstrom": {"Al": [[2.87, 0.32, 6.43], [7.27, 3.62, 7.62], [1.57, 9.23, 9.11], [1.65, 4.31, 0.08], [1.06, 2.61, 5.35], [0.53, 7.49, 6.74]], "Hf": [[5.73, 0.85, 5.81], [4.54, 5.9, 1.64], [8.95, 5.43, 5.39], [3.84, 3.56, 7.54], [9.07, 9.05, 10.6], [2.44, 9.48, 1.46], [2.89, 6.63, 9.38], [3.37, 1.45, 10.65], [5.87, 5.73, 9.22]], "O": [[0.77, 3.49, 1.34], [4.93, 1.6, 4.08], [1.84, 0.96, 1.74], [1.24, 5.29, 9.32], [1.15, 8.7, 2.55], [1.84, 7.75, 7.97], [2.33, 8.25, 10.44], [7.04, 5.58, 5.7], [0.78, 5.7, 2.92], [6.49, 9.73, 5.05], [3.52, 10.21, 3.11], [10.31, 5.96, 7.11], [4.09, 8.16, 1.86], [5.02, 7.5, 5.14], [3.6, 5.96, 3.43], [1.87, 10.65, 10.28], [9.93, 10.43, 1.08], [8.92, 4.76, 1.12], [1.96, 2.7, 9.96], [9.38, 7.74, 1.49], [5.7, 4.35, 7.63], [9.84, 0.81, 9.34], [6.36, 9.56, 2.24], [10.59, 2.07, 6.68], [3.91, 4.88, 9.1], [8.98, 5.92, 3.31], [4.56, 2.14, 9.22], [9.29, 2.23, 1.44], [3.86, 4.77, 5.79], [4.02, 1.7, 6.69], [9.38, 7.36, 5.16], [1.94, 1.02, 5.14], [4.11, 9.91, 5.82], [4.17, 2.21, 1.68], [2.17, 3.28, 4.03], [6.84, 2.44, 6.22], [2.84, 5.43, 0.69], [10.01, 3.31, 9.64], [8.66, 0.36, 6.33], [7.31, 10.04, 10.26], [7.36, 8.16, 7.08], [7.38, 7.55, 10.6], [10.34, 9.06, 6.65], [7.55, 1.29, 3.7], [8.36, 3.71, 4.06], [4.77, 7.0, 10.54], [4.73, 7.23, 8.15], [1.78, 10.49, 7.72], [9.32, 9.46, 3.76], [6.25, 5.05, 0.52], [8.85, 3.86, 6.85], [10.31, 1.82, 3.97], [5.89, 10.54, 7.7], [6.72, 2.1, 0.68], [6.16, 6.88, 2.71], [5.59, 4.31, 3.01], [10.46, 8.99, 9.24], [1.28, 7.07, 5.17], [7.7, 4.83, 9.01], [0.05, 4.2, 4.97], [7.46, 2.29, 8.8], [1.84, 3.65, 6.92], [4.63, 10.44, 10.6]], "Zr": [[5.02, 8.93, 3.62], [6.1, 2.44, 2.6], [6.23, 0.89, 9.43], [10.07, 4.04, 2.75], [8.46, 9.08, 5.66], [9.21, 0.55, 2.82], [0.1, 4.16, 7.94], [2.06, 5.33, 4.5], [8.12, 3.42, 10.51], [0.23, 1.62, 0.2], [5.76, 8.81, 0.53], [2.96, 1.53, 3.33], [5.36, 5.54, 4.7], [10.46, 7.52, 3.35], [5.47, 8.56, 6.87], [7.82, 6.36, 1.61], [8.78, 2.28, 5.42], [10.36, 0.21, 7.58]]}}, "density": {"method": "The volume that VASP's r²SCAN+rVV10 gave after the learned potential's quench.", "known_error": "It was 4% from the measured density (root mean square) in 45 oxide glasses and dense films.", "g_per_cm3": 6.04}, "thermal_conductivity": {"method": "Calculated by the harmonic theory of Allen and Feldman, in r²SCAN+rVV10 without spin, by our plane-wave PAW DFT code. That relaxed the cell's atoms again at its volume, to 0.003 eV/Å, and found its force constants by perturbation theory, at 500 eV and Γ. They were interpolated to 4×4×4 wavevectors, with the long-ranged forces of the Born charges. A mode's diffusivity sums its couplings to the others by the heat flux, and we gave that sum's delta function a Gaussian's standard deviation of 1.2 meV, which is four spacings of the lower half of the modes. The modes have Bose–Einstein statistics, and the structure is frozen at every temperature. Anharmonicity, the long free paths of sound waves, any electrons' heat and a film's interfaces are left out.", "known_error": "It usually reads low, and it failed its check on films. For about 55 bulk oxide glasses at room temperature, it gave a median 0.8 of the measured value, and 0.65 to 1.1 for eight in ten. About a quarter of those were measured as diffusivities, which we multiplied by our own heat capacities. For 19 oxide and nitride films the median was 0.8 too, but that range was 0.5 to 1.6, and it predicted the changes between one laboratory's films no better than assuming none. In–Zn and In–Ga–Zn oxides read 0.45 to 0.75, and no oxide of Hf or Zr could be checked. Other temperatures are nearly unchecked, and the cold values can be much lower still, as Si₃N₄'s was at 100 K.", "at_300_k_w_per_m_k": 0.884, "along_x_y_and_z_at_300_k_w_per_m_k": [0.87, 0.906, 0.875], "by_temperature_w_per_m_k": {"100 K": 0.413, "150 K": 0.589, "200 K": 0.72, "250 K": 0.815, "300 K": 0.884, "400 K": 0.969, "500 K": 1.02, "600 K": 1.05}}, "dielectric_response": {"method": "Perturbation theory in r²SCAN+rVV10 by our DFT code, on a shifted 2×2×2 mesh, with the ions' part from the harmonic modes at Γ. One soft mode can dominate that part in a cell.", "known_error": "These weren't themselves checked against measurements. In 356 oxide cells both constants were a median 2% above those of a method in VASP, whose static constant erred by about 25% against measured oxides. That one was 1.6 to 1.8 times too high for five of nine films with much La or Zr, and only 0.4 to 0.6 of the four highest measured constants, those of Nb₂O₅, SrTa₂O₆, LaLuO₃ and a bismuth borate.", "electronic_dielectric_constant": 4.17, "static_dielectric_constant": 19.2, "mean_born_charges_e": {"Al": 3.07, "Hf": 4.88, "O": -2.42, "Zr": 5.0}}, "notes_on_the_results": {"remarks": ["1 of the 6 melts showed Bragg peaks at first, and ended amorphous only when cooled again, faster."]}, "run_times": ["r²SCAN+rVV10 relaxation, perturbation theory with a field and Allen–Feldman sums in our DFT code (96 atoms): 555 s on 16 vCPUs (AMD EPYC)."]}